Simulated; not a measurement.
{"formula": "AgAu6Sn2", "space_group": "C2/m", "property": "plasma frequency and Fermi velocity", "method": {"name": "r²SCAN", "program": "The DFT code and BoltzTraP2 26.3.1", "known_error": "In our tests on 28 metals, its plasma frequencies missed the measured ones by 13% in the median and were mostly too high, most of all in the magnets Fe and FeSn, at 1.7 and 2.6 times the measured."}, "notes": ["BoltzTraP2 interpolated the bands from 2542 irreducible k-points. The sums over the Fermi surface are at 300 K, without spin–orbit coupling. The plasma frequency is Drude's, unscreened. All electrons are taken to have one mean free path λ, which isn't calculated. Correlations that make electrons heavier are left out."], "structure": {"cell": {"a": 9.541, "b": 7.735, "c": 4.998, "beta": 102.69}, "sites": [["Ag", "2a", 0, 0, 0], ["Au", "4i", 0.1539, 0, 0.5794], ["Au", "8j", 0.081, 0.3097, 0.29], ["Sn", "4i", 0.3173, 0, 0.1484]], "relaxed_in": "r²SCAN", "starting_structure": "a calculated one from the Alexandria database"}, "values": {"plasma_frequency_eV": 5.8, "rms_fermi_velocity_1e5_m_per_s": 9.07, "resistivity_times_mean_free_path_1e-16_ohm_m2": 14.1, "lowest_plasma_frequency_eV": 4.91, "highest_plasma_frequency_eV": 6.7, "resistivity_times_mean_free_path_along_best_axis_1e-16_ohm_m2": 10.6, "resistivity_times_mean_free_path_along_worst_axis_1e-16_ohm_m2": 19.5}, "ground_state": {"method": "r²SCAN", "program": "dft", "energy_above_hull_meV_per_atom": 118, "magnetic_order": "none"}, "notes_on_the_results": {"notes": ["The plasma frequency is 6.70 eV at 14° from c, 5.65 at 14° from the normal to the bc plane and 4.91 along b, with a root mean square of 5.80. On their own k-mesh, these sums have 0.31 states per eV and atom at the Fermi level.", "The resistivity times λ is 10.6 × 10⁻¹⁶ Ω m² at 13° from c, 15.0 at 13° from the normal to the bc plane and 19.5 along b, with a harmonic mean of 14.1."]}, "run_times": {"this_property": ["r²SCAN single point with band energies, 9 runs (9 atoms, 256 k-points): from 13 s (bands at 129 k-points) to 42 s (bands at 848 k-points) on 16 vCPUs, summing to 4.2 min.", "BoltzTraP2, band interpolation and Boltzmann transport, 4 runs (9 atoms, 6 bands): from 9 s (129 irreducible k-points) to 39 s (2,542 irreducible k-points) on 4 vCPUs (Intel Xeon), summing to 73 s.", "Together these used 73 vCPU-minutes."]}}